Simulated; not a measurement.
{"formula": "NaNpS2", "space_group": "I4_1/amd", "property": "effective masses", "method": {"name": "r²SCAN without spin–orbit coupling or phonons, as the bare bands' conductivity masses, averaged over each edge's carriers at 300 K", "program": "The DFT code and BoltzTraP2 26.3.1", "known_error": "We have no test on magnets or on f bands, whose masses depend strongly on the functional."}, "notes": ["A carrier's mass is the harmonic mean over directions.", "The distance to the next band is the least at one k-point, among the states within 0.1 eV of the edge.", "The masses are averaged over magnetic domains.", "A density-of-states mass is that of one band with both spins which would hold as many carriers.", "The moments are held in their order, which a real crystal may have lost at 300 K. Another order, even of nearly the same energy, can halve or double a heavy mass.", "In reality an actinide's 5f bands are much changed by spin–orbit coupling and by correlation, which are left out, so the figures for any edge that is made of them are only a rough guide.", "The remaining notes are on the crystal's structure and ground state.", "A partly filled 5f shell has several states in r²SCAN, and a calculation can end in one that is up to 0.1 eV per atom above the lowest, with another gap and another ranking of the magnetic orders.", "The ground state's moments on neptunium are the spins alone, without the orbital moments that spin–orbit coupling brings. The real moments on neptunium, and their order, may be quite different, or they may vanish.", "r²SCAN puts the filled 5f levels of neptunium too high and the empty ones too low, so the real gap may be much wider than r²SCAN's.", "The ground state's two gaps alone don't show whether spin–orbit coupling has inverted the bands.", "With spin–orbit coupling a gap in r²SCAN is usually too narrow, unless the bands are inverted, so it needn't be nearer the real one than the gap without.", "r²SCAN can choose the wrong magnetic order, or give one to a crystal that really has none."], "caution": "Some of these results are doubtful; see the notes after them.", "values": {"electron_mass_mₑ": 0.35, "electron_masses_by_direction_mₑ": {"in the ab plane": 0.25, "along c": 1.7}, "electron_density_of_states_mass_mₑ": 0.31, "effective_density_of_conduction_states_at_300_K_per_cm3": 4.3e+18, "conduction_bottom_at": "Γ", "distance_to_the_next_conduction_band_of_its_spin_eV": 0.2, "distance_to_the_conduction_bottom_of_the_other_spin_eV": 0.63, "hole_mass_mₑ": 2.1, "hole_masses_by_direction_mₑ": {"in the ab plane": 2.1, "along c": 2.0}, "hole_density_of_states_mass_mₑ": 1.3, "effective_density_of_valence_states_at_300_K_per_cm3": 3.7e+19, "valence_top_at": "Γ", "distance_to_the_next_valence_band_of_its_spin_eV": 0.07, "distance_to_the_valence_top_of_the_other_spin_eV": 2.17}, "structure": {"origin_choice": 2, "cell": {"a": 5.67, "c": 11.869}, "sites": [["Na", "4a", 0, 0.75, 0.125], ["Np", "4b", 0, 0.25, 0.375], ["S", "8e", 0, 0.25, 0.1383]], "relaxed_in": "r²SCAN", "starting_structure": "a calculated one from the Alexandria database"}, "ground_state": {"method": "r²SCAN", "program": "dft", "energy_above_hull_meV_per_atom": 7, "magnetic_order": "ferromagnetic", "kind_of_order_is_decided_in_this_method": false}, "notes_on_the_results": {"notes": ["Spin–orbit coupling, which is left out, takes much of r²SCAN's gap, so the real masses may be far from these, and even several times lighter.", "The gap of these bands, 0.45 eV, is well under HSE06's, 1.22, so a light band's mass is probably too light.", "The remaining notes are on the crystal's structure and ground state.", "The crystal lies 7 meV per atom above another structure of this formula, one from OQMD in space group R-3m.", "The gap depends on the magnetic order: on the k-points of the final runs in r²SCAN, an order with opposed spins at +16.7 meV per Np has a gap about 0.6 eV wider than the given order's."]}, "run_times": {"this_property": ["r²SCAN single point with band energies, 5 runs (8 atoms, 200 k-points, spin-polarised): from 36 s (bands at 86 k-points) to 71 s (bands at 320 k-points) on 16 vCPUs (Intel Xeon), summing to 4.8 min.", "BoltzTraP2, band interpolation and Boltzmann transport (8 atoms, 7 bands, 610 irreducible k-points): 10 s on 4 vCPUs (AMD EPYC).", "Together these used 77 vCPU-minutes."]}}